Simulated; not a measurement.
{"formula": "C15H13KN2OS2", "space_group": "P-1", "property": "orbital make-up of the electronic states", "method": {"name": "r²SCAN+rVV10, with Löwdin's projections of the states", "program": "our DFT code", "known_error": "In our tests on 61 crystals, our DFT code and VASP agreed within 0.05 eV on a centre and 1 point on a share nine times in ten, but another choice of orbitals often changes a share by 10 to 60% of itself, and typically moves a centre by 0.1 eV, or by 0.3 for an early metal's d and 0.7 for a metal's p."}, "notes": ["Our DFT code projects the states on free atoms' orbitals, made orthogonal by Löwdin's method, and our own script averages over energy, so counts and shares are approximate.", "A shell's centre is the mean energy of the middle 80% of its filled states, over all its element's atoms, and its marks are the means around their 10% and 90% points. Its count includes its share of the bonds, so a formally empty shell has one too.", "Energies are from the valence-band top, and states are counted down to −12 eV, or −17 for K 3p. A shell may have gaps between its marks, so its centre is a mean and needn't be a level. Weight in a distant band can pull a mark far out, and the centre too.", "The shares of the highest filled and the lowest empty state are means over any states that are degenerate with them. Those within 0.3 eV can differ, since a flatter band nearby can outweigh that state.", "The rest of the states lies in shells that aren't named, such as most elements' outer s, or in no orbital, as between the atoms. Most metals' empty p shells aren't projected on, so their neighbours' counts and shares take in part of that weight.", "The remaining notes are on the crystal's structure and ground state.", "The gap in r²SCAN+rVV10 is typically 20 to 30% too narrow, by our tests."], "caution": "Some of these results are doubtful; see the notes after them.", "values": {"filled_shells": {"K 3p": {"electrons_per_atom": 6.0, "centre_eV": -12.22, "lower_mark_eV": -12.3, "upper_mark_eV": -12.1}, "C 2p": {"electrons_per_atom": 2.6, "centre_eV": -5.57, "lower_mark_eV": -9.5, "upper_mark_eV": -2.0}, "O 2p": {"electrons_per_atom": 4.2, "centre_eV": -5.5, "lower_mark_eV": -10.0, "upper_mark_eV": -1.9}, "N 2p": {"electrons_per_atom": 3.4, "centre_eV": -3.99, "lower_mark_eV": -8.9, "upper_mark_eV": -1.5}, "H 1s": {"electrons_per_atom": 0.7, "centre_eV": -6.25, "lower_mark_eV": -10.2, "upper_mark_eV": -3.7}, "S 3p": {"electrons_per_atom": 4.4, "centre_eV": -1.62, "lower_mark_eV": -5.6, "upper_mark_eV": -0.1}}, "shares_within_0.3_eV_of_the_valence_band_top_percent": {"S 3p": 95, "C 2p": 2, "the rest": 2}, "shares_within_0.3_eV_of_the_conduction_band_bottom_percent": {"C 2p": 77, "N 2p": 18, "the rest": 4}, "shares_of_the_highest_filled_state_percent": {"S 3p": 95, "C 2p": 2, "the rest": 2}, "shares_of_the_lowest_empty_state_percent": {"C 2p": 73, "N 2p": 22, "the rest": 4}}, "structure": {"cell": {"a": 6.578, "b": 10.403, "c": 12.139, "alpha": 65, "beta": 91.43, "gamma": 79.62}, "sites": [["K", "2i", 0.1929, 0.4422, 0.1518], ["C", "2i", 0.241, 0.2652, 0.4923], ["C", "2i", 0.2482, 0.2439, 0.6159], ["C", "2i", 0.2585, 0.103, 0.7125], ["C", "2i", 0.2399, 0.1421, 0.466], ["C", "2i", 0.252, 0.3648, 0.6395], ["C", "2i", 0.2308, 0.0486, 0.326], ["C", "2i", 0.2568, 0.0032, 0.565], ["C", "2i", 0.2665, 0.9864, 0.688], ["C", "2i", 0.2491, 0.5057, 0.4253], ["C", "2i", 0.2542, 0.4964, 0.5439], ["C", "2i", 0.2497, 0.9069, 0.4174], ["C", "2i", 0.263, 0.8842, 0.5376], ["C", "2i", 0.2328, 0.862, 0.1224], ["C", "2i", 0.3221, 0.8151, 0.0288], ["C", "2i", 0.3751, 0.3857, 0.9147], ["O", "2i", 0.4217, 0.6628, 0.0895], ["N", "2i", 0.2267, 0.1629, 0.3483], ["N", "2i", 0.2409, 0.3956, 0.399], ["H", "2i", 0.1171, 0.8001, 0.1677], ["H", "2i", 0.1577, 0.9768, 0.077], ["H", "2i", 0.2645, 0.0918, 0.8057], ["H", "2i", 0.2203, 0.0697, 0.2301], ["H", "2i", 0.253, 0.3524, 0.7328], ["H", "2i", 0.1999, 0.8226, 0.9622], ["H", "2i", 0.2528, 0.6081, 0.348], ["H", "2i", 0.2811, 0.878, 0.7609], ["H", "2i", 0.2597, 0.5905, 0.5601], ["H", "2i", 0.2524, 0.8185, 0.3921], ["H", "2i", 0.2792, 0.7767, 0.6124], ["H", "2i", 0.3562, 0.8485, 0.1908], ["H", "2i", 0.4365, 0.8766, 0.9816], ["S", "2i", 0.2139, 0.2705, 0.9782], ["S", "2i", 0.3009, 0.5686, 0.8485]], "relaxed_in": "r²SCAN+rVV10", "starting_structure": "a measured one from the Crystallography Open Database"}, "ground_state": {"method": "r²SCAN+rVV10", "program": "our DFT code", "energy_above_hull_meV_per_atom": 190, "magnetic_order": "none"}, "notes_on_the_results": {"notes": ["What a shell has below the lowest energy that is counted, as in the 2s bands of N, O and F, is left out, so its count can be short. That limit may run through a band here, so the marks and centres of H 1s may depend on it.", "The highest energy at which K 3p holds most of the states is −12.10 eV, with no empty range between that and the next filled states."]}, "run_times": {"this_property": ["Our DFT code, r²SCAN+rVV10 single point with density of states (68 atoms, 36 k-points, 270-point k-mesh for the density of states): 3.4 min on 16 vCPUs (AMD EPYC)."]}}